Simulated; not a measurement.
{"formula": "Y2V4Al3N3", "space_group": "C2/c", "property": "electric field gradients and quadrupole couplings", "method": {"name": "r²SCAN", "program": "dft", "known_error": "In our tests on 74 crystals, none a known magnet or with a U, 83 quadrupole couplings lay typically 10% from the measured ones, but small ones can be far off, and in four salts with nearly degenerate d orbitals Fe's Mössbauer splittings were mostly 1.6 to 3 times too large."}, "notes": ["The gradients are for atoms at rest. Vzz is the tensor's principal value of largest size. A coupling is the size of eQVzz/h, for the isotope's tabulated quadrupole moment Q (Stone, IAEA, INDC(NDS)-0833, 2021). A site's number counts its element's sites in the structure's order.", "The gradients are those of the magnetic state, whose order, uneven filling of the orbitals or slight distortion can give a site a gradient or an asymmetry that the structure's symmetry forbids. Where it makes a site's atoms differ, the largest is given. An NQR line leaves out the hyperfine field of that order, which would split it.", "The remaining notes are on the crystal's structure and ground state.", "r²SCAN can give a metal moments that are too large, or that the real one lacks, and can choose the wrong order."], "caution": "Some of these results are doubtful; see the notes after them.", "values": {"sites": {"Y": {"Vzz_1e21_V_per_m2": 2.08, "asymmetry": 0.58}, "V1": {"Vzz_1e21_V_per_m2": -2.15, "asymmetry": 0.41, "isotope": "51V", "quadrupole_coupling_size_MHz": 2.7, "highest_NQR_line_MHz": 0.568}, "V2": {"Vzz_1e21_V_per_m2": -2.25, "asymmetry": 0.43, "isotope": "51V", "quadrupole_coupling_size_MHz": 2.82, "highest_NQR_line_MHz": 0.594}, "Al1": {"Vzz_1e21_V_per_m2": -2.3, "asymmetry": 0.0, "Vzz_axis": "at 89° to its shortest bond (to Al)", "isotope": "27Al", "quadrupole_coupling_size_MHz": 8.17, "highest_NQR_line_MHz": 2.45}, "Al2": {"Vzz_1e21_V_per_m2": -2.4, "asymmetry": 0.03, "Vzz_axis": "at 89° to its shortest bond (to Al)", "isotope": "27Al", "quadrupole_coupling_size_MHz": 8.5, "highest_NQR_line_MHz": 2.55}, "N1": {"Vzz_1e21_V_per_m2": 0.38, "asymmetry": 0.9, "isotope": "14N", "quadrupole_coupling_size_MHz": 0.186, "highest_NQR_line_MHz": 0.182}, "N2": {"Vzz_1e21_V_per_m2": 0.22, "asymmetry": 0.18, "isotope": "14N", "quadrupole_coupling_size_MHz": 0.11, "highest_NQR_line_MHz": 0.087}}}, "structure": {"cell": {"a": 9.313, "b": 5.39, "c": 13.644, "beta": 103.09}, "sites": [["Y", "8f", 0.0416, 0.0798, 0.8845], ["V", "8f", 0.1075, 0.4111, 0.0714], ["V", "8f", 0.2291, 0.4207, 0.4286], ["Al", "4e", 0, 0.4265, 0.25], ["Al", "8f", 0.2464, 0.1638, 0.2503], ["N", "4c", 0.25, 0.25, 0], ["N", "8f", 0.0856, 0.2569, 0.4998]], "relaxed_in": "r²SCAN", "starting_structure": "a calculated one from the Open Quantum Materials Database"}, "ground_state": {"method": "r²SCAN", "program": "dft", "energy_above_hull_meV_per_atom": 46, "magnetic_order": "antiferromagnetic"}, "notes_on_the_results": {"notes": ["By Löwdin's projections, Al1's p orbital along the axis of Vzz holds 1.02 electrons, and the two across it 0.77 each on average; Al2's p orbital along the axis of Vzz holds 1.02 electrons, and the two across it 0.77 each on average. These counts move charge from anions to cations, so they compare only between sites with like neighbours, and to about 0.03 electron. In our tests such counts followed large changes of a gradient, but not always those of about 10%.", "At Y, V1, V2, N1 and N2, a coarser mesh of k-points may change the gradient by up to a quarter, or by 0.04 × 10²¹ V/m² where it is small.", "Where the asymmetry is near 1, Vzz's sign and axis say little."]}, "run_times": {"this_property": ["r²SCAN single point with electric field gradients, 2 runs (24 atoms, spin-polarised): 2.9 min (300 k-points) and 6.3 min (576 k-points) on 16 vCPUs (AMD EPYC).", "r²SCAN single point (24 atoms, 300 k-points, spin-polarised): 2.9 min on 16 vCPUs (AMD EPYC).", "Together these used 3.2 vCPU-hours."]}}